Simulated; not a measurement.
{"formula": "Y2NiRhO6", "space_group": "C2/m", "property": "relaxed structure and formation energy", "method": {"name": "r²SCAN+U (U = 2.4 eV on Ni)", "program": "dft", "known_error": "On oxides and halides with a U in our tests, it missed measured formation enthalpies by 0.03 eV per atom and volumes by 1% on average. Its competing phases and elements may have used any of our builds. Put on one zero, their energies agreed within 0.13 meV per atom in nine of ten, but about one magnetic run in fifty ended in another state."}, "notes": ["A learned potential took the relaxation's first steps, and DFT finished it. No distortion of lower symmetry was looked for, except any that an order of spins or orbitals brings, so the crystal may be unstable against one.", "The hull is built from a list of measured and predicted phases of these elements, in the same method. Most of those were relaxed by a learned potential and then loosely by DFT, which in a few left the potential's cell as it was.", "The energies of the metals with a U, and of O₂, F₂ and Cl₂, each have a shift that is fitted to measured formation enthalpies.", "A label such as O1 counts that element's sites, in the structure's order.", "The formation energy is relative to hcp Y (ferromagnetic in r²SCAN, unlike the real metal; the moments lower that metal by about 40 meV per Y atom), Ni's fitted energy, fcc Rh and O₂'s fitted energy.", "Its gap is called direct or indirect in the zone of the magnetic cell, which is twice as large as the crystal's primitive cell and folds its bands.", "The calculation leaves out spin–orbit coupling, which is strong on Rh, and can change or remove the moments, and with them the order and any gap.", "r²SCAN+U can choose the wrong magnetic order, or give one to a crystal that really has none."], "caution": "Some of these results are doubtful; see the notes after them.", "values": {"formation_energy_eV_per_atom": -2.476, "energy_above_hull_meV_per_atom": 89, "band_gap_eV": 0.24, "gap_is_direct": false, "least_direct_gap_eV": 0.33, "density_g_per_cm3": 6.32, "volume_Å3_per_atom": 11.45, "magnetic_order": "antiferromagnetic", "kind_of_order_is_decided_in_this_method": true, "net_moment_μB_per_formula_unit": 0.0, "dimensions_of_bonding": 3, "is_polar": false, "nearest_neighbours_Å": {"Ni–O": 1.99, "Rh–O": 1.99, "Y–O": 2.22}, "neighbours": {"Y": "7 O (1 at 2.22, 4 at 2.29 and 2 at 2.80 Å) [5 more O at 3.21 to 3.23 Å]", "Ni": "6 O (4 at 1.99 and 2 at 2.12 Å) [NiO₆ octahedron, angles 85 to 95°]", "Rh": "6 O (4 at 1.99 and 2 at 2.00 Å) [RhO₆ octahedron, angles 85 to 95°]", "O1": "1 Rh at 2.00 Å, 1 Ni at 2.12 Å and 3 Y (1 at 2.22 and 2 at 2.80 Å)", "O2": "1 Rh at 1.99 Å, 1 Ni at 1.99 Å (Rh–O–Ni 148°) and 2 Y at 2.29 Å"}, "shortest_distances_of_other_pairs_Å": {"Y–Ni": 3.23, "Y–Rh": 3.24, "Y–Y": 3.63, "Ni–Rh": 3.83}, "lowest_mixture_of_other_formulas": [{"formula": "Y2Rh2O7", "space_group": "Fd-3m", "share_of_atoms": 0.55, "formation_energy_eV_per_atom": -2.414, "structure_is_by_analogy": true}, {"formula": "Y2O3", "space_group": "Ia-3", "share_of_atoms": 0.25, "formation_energy_eV_per_atom": -3.96, "structure_is_from": "the Materials Project"}, {"formula": "NiO", "space_group": "Fm-3m", "share_of_atoms": 0.2, "formation_energy_eV_per_atom": -1.234, "structure_is_from": "the Materials Project"}], "energy_above_that_mixture_meV_per_atom": 89}, "structure": {"cell": {"a": 9.541, "b": 5.381, "c": 5.444, "beta": 125.01}, "sites": [["Y", "4i", 0.2503, 0, 0.7236], ["Ni", "2a", 0, 0, 0], ["Rh", "2d", 0, 0.5, 0.5], ["O", "4i", 0.2576, 0, 0.1392], ["O", "8j", 0.0707, 0.2506, 0.321]], "relaxed_in": "r²SCAN+U (U = 2.4 eV on Ni)", "before_relaxation": {"source": "a calculated one from the Alexandria database", "space_group": "C2/m", "cell": {"a": 9.665, "b": 5.431, "c": 5.481, "beta": 124.46}, "sites": [["Y", "4i", 0.2504, 0, 0.722], ["Ni", "2a", 0, 0, 0], ["Rh", "2d", 0, 0.5, 0.5], ["O", "4i", 0.2579, 0, 0.1364], ["O", "8j", 0.0727, 0.2496, 0.3229]]}}, "notes_on_the_results": {"notes": ["Through its 7 O, Y shares edges with 4 Y, 3 Ni and 3 Rh, and corners with 2 Y, 1 Ni and 1 Rh. Through its 6 O, Ni shares edges with 6 Y, and corners with 2 Y and 6 Rh. Through its 6 O, Rh shares edges with 6 Y, and corners with 2 Y and 6 Ni.", "Another structure of this formula, one built by analogy with a form of La₂NiRhO₆, in space group P2_1/c, lies 73 meV per atom below the crystal. That structure has a formation energy of −2.549 eV per atom and 11.2 Å³ per atom, and is listed with 20 atoms in its primitive cell. On its own mesh of k-points, that structure's gap is zero in r²SCAN+U (a full calculation may find another magnetic order, and a gap that differs by about 1 eV).", "In its magnetic order, a distortion strains the crystal by up to 1.5% and shifts atoms by up to 0.05 Å, which is averaged out in the structure that is given.", "Occupations of the d shells' natural orbitals, out of 1 for each spin, with U = 2.4 eV on Ni: Ni, majority 1.00 × 2, 0.99, 0.98, 0.97 and minority 0.99 × 3, 0.18, 0.15.", "The electrons with a U may settle in several states, and this is the lowest that a search found in this cell.", "The crystal has moments on Rh, which has no U, and in our tests on such compounds so narrow a gap in r²SCAN+U was typically a seventh of HSE06's."]}, "run_times": {"relaxation_and_ground_state": ["The learned potential PET-OMat, first guess at the structure, which DFT may not use (10 atoms): 7 s on 4 vCPUs (AMD EPYC).", "r²SCAN+U single point, 12 runs: from 10 s (10 atoms, 162 k-points, light settings) to 24 s (10 atoms, 108 k-points, spin-polarised) on 4 vCPUs (Intel Xeon), summing to 3.3 min.", "r²SCAN+U single point, 12 runs (spin-polarised): from 6 s (20 atoms, 81 k-points, light settings) to 57 s (20 atoms, 192 k-points) on 16 vCPUs, summing to 4.3 min.", "r²SCAN+U search for the lowest filling of the orbitals, 3 runs (spin-polarised, light settings): from 13 s (20 atoms, 12 k-points) to 35 s (10 atoms, 3×3×3 k-mesh) on 4 vCPUs (Intel Xeon), summing to 78 s.", "r²SCAN+U relaxation, 6 runs: from 16 s (10 atoms, 7×7×7 k-mesh, 8 steps) to 51 s (20 atoms, 90 k-points, spin-polarised, 8 steps) on 16 vCPUs, summing to 3.3 min.", "r²SCAN+U single point with band energies, 3 runs (20 atoms, 192 k-points, spin-polarised): from 12 s (bands at 15 k-points) to 42 s (bands at 275 k-points) on 16 vCPUs, summing to 75 s.", "Together these used 2.7 vCPU-hours."]}}